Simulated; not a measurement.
{"formula": "CaAu4ZnIn2", "space_group": "R-3m", "property": "electric field gradients and quadrupole couplings", "method": {"name": "r²SCAN", "program": "dft", "known_error": "These runs use's own PAW data, which differ from the ground state's."}, "notes": ["The gradients are for atoms at rest. Vzz is the tensor's principal value of largest size. A coupling is the size of eQVzz/h, for the isotope's tabulated quadrupole moment Q (Stone, IAEA, INDC(NDS)-0833, 2021). A site's number counts its element's sites in the structure's order.", "Spin–orbit coupling is left out, which can move the gradients at and beside Au and In. In our tests it moved some heavy elements' by next to nothing, and Bi's in Bi₂Se₃ by over half."], "caution": "Some of these results are doubtful; see the notes after them.", "structure": {"cell": {"a": 4.62, "c": 26.588}, "sites": [["Ca", "3a", 0, 0, 0], ["Au", "6c", 0, 0, 0.1393], ["Au", "6c", 0, 0, 0.3959], ["Zn", "3b", 0, 0, 0.5], ["In", "6c", 0, 0, 0.2482]], "relaxed_in": "r²SCAN", "starting_structure": "a calculated one from the Alexandria database"}, "values": {"sites": {"Ca": {"Vzz_1e21_V_per_m2": 0.42, "asymmetry": 0.0, "isotope": "43Ca", "quadrupole_coupling_size_MHz": 0.414, "highest_NQR_line_MHz": 0.089}, "Au1": {"Vzz_1e21_V_per_m2": 5.09, "asymmetry": 0.0, "Vzz_axis": "along c (towards a neighbouring In)", "isotope": "197Au", "quadrupole_coupling_size_MHz": 67.3, "highest_NQR_line_MHz": 33.6}, "Au2": {"Vzz_1e21_V_per_m2": 13.1, "asymmetry": 0.0, "Vzz_axis": "along c (towards a neighbouring Zn)", "isotope": "197Au", "quadrupole_coupling_size_MHz": 173, "highest_NQR_line_MHz": 86.5}, "Zn": {"Vzz_1e21_V_per_m2": 2.89, "asymmetry": 0.0, "isotope": "67Zn", "quadrupole_coupling_size_MHz": 8.53, "highest_NQR_line_MHz": 2.56}, "In": {"Vzz_1e21_V_per_m2": 7.25, "asymmetry": 0.0, "isotope": "115In", "quadrupole_coupling_size_MHz": 135, "highest_NQR_line_MHz": 22.6}}}, "ground_state": {"method": "r²SCAN", "program": "dft", "energy_above_hull_meV_per_atom": 74, "magnetic_order": "none"}, "notes_on_the_results": {"notes": ["At Au1, a coarser mesh of k-points changes the gradient by 9%.", "By Löwdin's projections in the DFT code, Au1's d orbitals hold 9.73 electrons, and dxy + dx²−y² − (dxz + dyz)/2 − dz² is +0.01, with z along the axis of Vzz; Au2's d orbitals hold 9.70 electrons, and dxy + dx²−y² − (dxz + dyz)/2 − dz² is −0.05, with z along the axis of Vzz. These counts move charge from anions to cations, so they compare only between sites with like neighbours, and to about 0.03 electron. A positive imbalance makes Vzz more positive, but uneven p orbitals, which aren't counted, often outweigh it.", "The gradient at Au1 and Au2 is less sure than the known error says. Those of linear gold(I) were 11 to 38% too small, and those of square-planar gold(III) up to 1.9 mm/s off, most of all where the measured one is near zero.", "At Ca, Zn and In, a coarser mesh of k-points may change the gradient by up to a quarter, or by 0.04 × 10²¹ V/m² where it is small."]}, "run_times": {"this_property": ["r²SCAN single point with electric field gradients (8 atoms, 2,916 k-points): 69 s on 4 vCPUs (Intel Xeon).", "r²SCAN single point with electric field gradients on a coarser k-mesh as a check (8 atoms, 1,323 k-points): 29 s on 4 vCPUs (Intel Xeon).", "r²SCAN single point (8 atoms, 578 k-points): 29 s on 4 vCPUs (AMD EPYC).", "Together these used 8.5 vCPU-minutes."]}}